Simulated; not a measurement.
{"formula": "K3TlPu2S6", "space_group": "C2/m", "property": "electric field gradients and quadrupole couplings", "method": {"name": "r²SCAN+rVV10", "program": "dft", "known_error": "In our tests on 74 crystals, none a known magnet or with a U, 83 quadrupole couplings lay typically 10% from the measured ones, but small ones can be far off, and in four salts with nearly degenerate d orbitals Fe's Mössbauer splittings were mostly 1.6 to 3 times too large."}, "notes": ["The gradients are for atoms at rest. Vzz is the tensor's principal value of largest size. A coupling is the size of eQVzz/h, for the isotope's tabulated quadrupole moment Q (Stone, IAEA, INDC(NDS)-0833, 2021). A site's number counts its element's sites in the structure's order.", "Spin–orbit coupling is left out, which can move the gradients at and beside Tl and Pu. In our tests it moved some heavy elements' by next to nothing, and Bi's in Bi₂Se₃ by over half.", "We haven't compared a gradient at Tl with measurement, so the known error doesn't cover it.", "The gradients are those of the magnetic state, whose order, uneven filling of the orbitals or slight distortion can give a site a gradient or an asymmetry that the structure's symmetry forbids. Where it makes a site's atoms differ, the largest is given. An NQR line leaves out the hyperfine field of that order, which would split it.", "The remaining notes are on the crystal's structure and ground state.", "A partly filled 5f shell has several states in r²SCAN, and a calculation can end in one that is up to 0.1 eV per atom above the lowest, with another gap and another ranking of the magnetic orders.", "r²SCAN puts the filled 5f levels of plutonium too high and the empty ones too low, so the real gap may be much wider than r²SCAN's.", "r²SCAN+rVV10 can choose the wrong magnetic order, or give one to a crystal that really has none."], "caution": "Some of these results are doubtful; see the notes after them.", "values": {"sites": {"K1": {"Vzz_1e21_V_per_m2": -3.09, "asymmetry": 0.32, "Vzz_axis": "at 13° to its shortest bond (to S)", "isotope": "39K", "quadrupole_coupling_size_MHz": 4.51, "highest_NQR_line_MHz": 2.29}, "K2": {"Vzz_1e21_V_per_m2": -1.98, "asymmetry": 0.49, "Vzz_axis": "at 41° to its shortest bond (to S)", "isotope": "39K", "quadrupole_coupling_size_MHz": 2.89, "highest_NQR_line_MHz": 1.5}, "Tl": {"Vzz_1e21_V_per_m2": 7.01, "asymmetry": 0.51}, "Pu": {"Vzz_1e21_V_per_m2": null}, "S1": {"Vzz_1e21_V_per_m2": -1.05, "asymmetry": 0.37, "isotope": "33S", "quadrupole_coupling_size_MHz": 1.76, "highest_NQR_line_MHz": 0.897}, "S2": {"Vzz_1e21_V_per_m2": 1.43, "asymmetry": 0.68, "isotope": "33S", "quadrupole_coupling_size_MHz": 2.4, "highest_NQR_line_MHz": 1.29}}}, "structure": {"cell": {"a": 7.243, "b": 12.593, "c": 7.558, "beta": 108.97}, "sites": [["K", "2a", 0, 0, 0], ["K", "4g", 0, 0.3493, 0], ["Tl", "2d", 0, 0.5, 0.5], ["Pu", "4h", 0, 0.1685, 0.5], ["S", "4i", 0.1943, 0, 0.7026], ["S", "8j", 0.2409, 0.1881, 0.2902]], "relaxed_in": "r²SCAN+rVV10", "starting_structure": "a calculated one from the Alexandria database"}, "ground_state": {"method": "r²SCAN+rVV10", "program": "dft", "energy_above_hull_meV_per_atom": 14, "magnetic_order": "ferromagnetic", "kind_of_order_is_decided_in_this_method": false}, "notes_on_the_results": {"notes": ["In 10²¹ V/m², Vzz comes out as −12.7 (asymmetry 0.88) at Pu. That isn't given as a value, since the f shell may be partly filled, and this calculation can't be relied on for which of its orbitals are filled.", "Where the asymmetry is near 1, Vzz's sign and axis say little.", "The remaining notes are on the crystal's structure and ground state.", "The ground state's moments on plutonium are the spins alone, without the orbital moments that spin–orbit coupling brings. The real moments on plutonium, and their order, may be quite different, or they may vanish.", "The magnetic order is undecided, since the lowest states are too close to rank with confidence."]}, "run_times": {"this_property": ["r²SCAN+rVV10 single point with electric field gradients (12 atoms, 120 k-points, spin-polarised): 1.9 min on 16 vCPUs (Intel Xeon)."]}}